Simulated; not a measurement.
{"formula": "C12H8IN3", "space_group": "P-1", "property": "relaxed structure and formation energy", "method": {"name": "r²SCAN+rVV10", "program": "dft", "known_error": "On molecular and organic crystals with hydrogen in our tests, none with a Hubbard U, it put 14 formation energies 0.1 eV per atom below their measured enthalpies, and made volumes 5% too small, on average. Its competing phases and elements may have used any of our builds. Put on one zero, their energies agreed within 0.13 meV per atom in nine of ten, but about one magnetic run in fifty ended in another state."}, "notes": ["The values with spin–orbit coupling rest on a further run, with no atom moved. All the others leave it out.", "The hull is built from a list of measured and predicted phases of these elements, in the same method. Most of those were relaxed by a learned potential and then loosely by DFT, which in a few left the potential's cell as it was.", "The formation energy leaves out zero-point energy, which matters with so much hydrogen.", "The cohesive energy is relative to free atoms, and not to free molecules.", "An organic compound can lie far above the hull and still keep, since its bonds change only over high barriers.", "The groups are judged by their atoms' distances, and leave out bonds to metals.", "A label such as C1 counts that element's sites, in the structure's order.", "The formation energy is relative to graphite, H₂ molecules, N₂ molecules and solid I₂.", "Our list of phases has no other structure of this formula, so none was compared.", "r²SCAN makes azides too stable beside N₂. In our tests without dispersion, 11 metal azides all came out below their measured formation enthalpies (Gray and Waddington, 1956, Proc. R. Soc. Lond. A 235, 106), by 0.5 to 1.1 eV for each N₃ group. So an azide can seem stable though the real one would release energy by giving off N₂.", "In a crystal of molecules, the gap in r²SCAN+rVV10 was typically 35 to 45% narrower than by G₀W₀ in our tests."], "values": {"formation_energy_eV_per_atom": 0.195, "energy_above_hull_meV_per_atom": 405, "cohesive_energy_eV_per_atom": 5.1, "band_gap_eV": 3.01, "gap_is_direct": false, "least_direct_gap_eV": 3.07, "density_g_per_cm3": 2.03, "volume_Å3_per_atom": 10.94, "magnetic_order": "none", "formation_energy_with_spin_orbit_eV_per_atom": 0.196, "band_gap_with_spin_orbit_eV": 3.0, "least_direct_gap_with_spin_orbit_eV": 3.06, "covalent_groups_of_non_metals_per_formula_unit": {"C12H8I": 1, "N3": 1}, "dimensions_of_bonding": 0, "is_polar": false, "nearest_neighbours_Å": {"C–H": 1.08, "N–N": 1.18, "C–C": 1.38, "C–I": 2.11}, "neighbours": {"C1, C2, C3, C4, C6, C8, C11 and C12": "1 H at 1.08 Å and 2 C at 1.38 to 1.40 Å (C–C–C 118 to 121°)", "C5 and C7": "3 C at 1.40 to 1.46 Å", "C9 and C10": "2 C at 1.38 to 1.40 Å (123 to 124° apart) and 1 I at 2.11 to 2.12 Å", "H1, H2, H3, H4, H5, H6, H7 and H8": "1 C at 1.08 Å", "N1 and N2": "1 N at 1.18 Å", "N3": "2 N at 1.18 Å (179° apart)", "I": "2 C at 2.11 and 2.12 Å (81° apart)"}, "lowest_mixture_of_other_formulas": [{"formula": "C", "share_of_atoms": 0.479}, {"formula": "NH4I", "space_group": "P4/nmm", "share_of_atoms": 0.25, "formation_energy_eV_per_atom": -0.499, "structure_is_from": "the Materials Project"}, {"formula": "NH3", "space_group": "P2_13", "share_of_atoms": 0.167, "formation_energy_eV_per_atom": -0.365, "structure_is_from": "the Materials Project"}, {"formula": "C3H6N6", "space_group": "P2_1/c", "share_of_atoms": 0.104, "formation_energy_eV_per_atom": -0.23}], "energy_above_that_mixture_meV_per_atom": 405}, "measured": ["Measured at 123 K: a = 7.437 Å, b = 8.765 Å, c = 9.844 Å, α = 113.25°, β = 92.40° and γ = 111.06° (Postnikov et al., The Journal of organic chemistry, 2015; COD 4030979). The relaxed volume is 2.3% smaller. In the measured cell, the relaxed fractional coordinates put every atom but H within 0.05 Å of its measured place, and every H within 0.20 Å. A measured place of H is often rough, above all where it was found with X-rays, which hardly see H and put it too near the atom that it is bonded to.", "Measured: volume 11.20 Å³/atom (123 K, diffraction)."], "structure": {"cell": {"a": 7.362, "b": 8.702, "c": 9.807, "alpha": 113.2, "beta": 91.96, "gamma": 111.58}, "sites": [["C", "2i", 0.1634, 0.3512, 0.2681], ["C", "2i", 0.1775, 0.2686, 0.1182], ["C", "2i", 0.1868, 0.5333, 0.335], ["C", "2i", 0.2115, 0.1156, 0.7846], ["C", "2i", 0.2155, 0.3673, 0.0313], ["C", "2i", 0.227, 0.6356, 0.2519], ["C", "2i", 0.2308, 0.2945, 0.8728], ["C", "2i", 0.2301, 0.0614, 0.6347], ["C", "2i", 0.2408, 0.5505, 0.1028], ["C", "2i", 0.2703, 0.4131, 0.8036], ["C", "2i", 0.2674, 0.1829, 0.569], ["C", "2i", 0.2887, 0.362, 0.654], ["H", "2i", 0.1325, 0.2718, 0.3331], ["H", "2i", 0.1602, 0.1272, 0.0693], ["H", "2i", 0.1776, 0.5972, 0.4529], ["H", "2i", 0.1829, 0.0189, 0.8334], ["H", "2i", 0.2155, 0.9224, 0.5687], ["H", "2i", 0.2463, 0.7774, 0.3011], ["H", "2i", 0.2794, 0.1372, 0.451], ["H", "2i", 0.3208, 0.4598, 0.6062], ["N", "2i", 0.3097, 0.9827, 0.1926], ["N", "2i", 0.3697, 0.774, 0.7212], ["N", "2i", 0.4706, 0.1037, 0.2353], ["I", "2i", 0.2962, 0.6767, 0.9539]], "relaxed_in": "r²SCAN+rVV10", "before_relaxation": {"source": "a measured one from the Crystallography Open Database", "space_group": "P-1", "cell": {"a": 7.437, "b": 8.765, "c": 9.844, "alpha": 113.25, "beta": 92.4, "gamma": 111.06}, "sites": [["C", "2i", 0.1633, 0.3557, 0.2672], ["C", "2i", 0.1773, 0.2709, 0.1168], ["C", "2i", 0.1877, 0.5367, 0.3327], ["C", "2i", 0.2147, 0.1185, 0.7823], ["C", "2i", 0.2153, 0.368, 0.0306], ["C", "2i", 0.226, 0.6353, 0.2485], ["C", "2i", 0.231, 0.2948, 0.8711], ["C", "2i", 0.2346, 0.0648, 0.6353], ["C", "2i", 0.2393, 0.5499, 0.1011], ["C", "2i", 0.2693, 0.4128, 0.8036], ["C", "2i", 0.2716, 0.1845, 0.5698], ["C", "2i", 0.2911, 0.3637, 0.6561], ["H", "2i", 0.1397, 0.2888, 0.3234], ["H", "2i", 0.1623, 0.1499, 0.0751], ["H", "2i", 0.1764, 0.5923, 0.4339], ["H", "2i", 0.1892, 0.0371, 0.8249], ["H", "2i", 0.2239, 0.9474, 0.5784], ["H", "2i", 0.2436, 0.7566, 0.2908], ["H", "2i", 0.2828, 0.1439, 0.4679], ["H", "2i", 0.3175, 0.4464, 0.6142], ["N", "2i", 0.313, 0.9835, 0.1909], ["N", "2i", 0.3721, 0.7752, 0.7235], ["N", "2i", 0.4705, 0.1032, 0.2328], ["I", "2i", 0.2952, 0.6734, 0.953]]}}, "notes_on_the_results": {"notes": ["DFT reaches this structure both by itself and after a learned potential has taken the relaxation's first steps. No distortion of lower symmetry was looked for, except any that an order of spins or orbitals brings, so the crystal may be unstable against one.", "The strongest bonds, judged by their lengths, form separate C₁₂H₈I and N₃ groups, and the shortest contact between those is H–N at 2.34 Å. Between atoms other than H it is N–I at 2.73 Å.", "No moments survive from a start with parallel spins.", "The band gap is indirect, from the zone-boundary point k = (0, 0, 0.5) to the zone-boundary point k = (0.5, −0.5, 0.5). The least direct gap lies at a point near k = (0.39, −0.2, 0.46). Here k is in the reciprocal axes of the conventional cell."]}, "run_times": {"relaxation_and_ground_state": ["The learned potential PET-MAD, first guess at the structure, which DFT may not use (48 atoms): 31 s on 4 vCPUs (AMD EPYC).", "r²SCAN+rVV10 single point, 3 runs (48 atoms): from 7 s (12 k-points) to 13 s (3×3×3 k-mesh, spin-polarised) on 16 vCPUs (AMD EPYC), summing to 29 s.", "r²SCAN+rVV10 relaxation, 5 runs (48 atoms): from 12 s (3×3×3 k-mesh, 2 steps) to 56 s (3×3×3 k-mesh, 13 steps) on 16 vCPUs (AMD EPYC), summing to 2.3 min.", "r²SCAN+rVV10 single point with band energies, 3 runs (48 atoms, 3×3×3 k-mesh): from 10 s (bands at 15 k-points) to 29 s (bands at 107 k-points) on 16 vCPUs (AMD EPYC), summing to 52 s.", "r²SCAN+rVV10+SOC single point with band energies (48 atoms, 12 k-points, bands at 15 k-points): 22 s on 16 vCPUs (AMD EPYC).", "Together these used 67 vCPU-minutes."]}}